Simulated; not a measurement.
{"formula": "NiRh3Pt4", "space_group": "I4/mmm", "property": "electric field gradients and quadrupole couplings", "method": {"name": "r²SCAN", "program": "our DFT code", "known_error": "These runs use our DFT code's usual PAW data, as the ground state did."}, "notes": ["The gradients are for atoms at rest. Vzz is the tensor's principal value of largest size. A coupling is the size of eQVzz/h, for the isotope's tabulated quadrupole moment Q (Stone, IAEA, INDC(NDS)-0833, 2021). A site's number counts its element's sites in the structure's order.", "Spin–orbit coupling is left out, which can move the gradients at and beside Pt. In our tests it moved some heavy elements' by next to nothing, and Bi's in Bi₂Se₃ by over half.", "We haven't compared a gradient at Pt with measurement, so the known error doesn't cover it.", "The gradients are those of the magnetic state, whose order, uneven filling of the orbitals or slight distortion can give a site a gradient or an asymmetry that the structure's symmetry forbids. Where it makes a site's atoms differ, the largest is given. An NQR line leaves out the hyperfine field of that order, which would split it.", "The remaining notes are on the crystal's structure and ground state.", "The magnetic orders were compared without spin–orbit coupling, which is strong on Rh, and can change which is lowest.", "r²SCAN can give a metal moments that are too large, or that the real one lacks, and can choose the wrong order."], "caution": "Some of these results are doubtful; see the notes after them.", "values": {"sites": {"Ni": {"Vzz_1e21_V_per_m2": -0.54, "asymmetry": 0.0, "isotope": "61Ni", "quadrupole_coupling_size_MHz": 2.12, "highest_NQR_line_MHz": 1.06}, "Rh1": {"Vzz_1e21_V_per_m2": null}, "Rh2": {"Vzz_1e21_V_per_m2": -1.35, "asymmetry": 0.0}, "Pt": {"Vzz_1e21_V_per_m2": -1.6, "asymmetry": 0.97}}}, "structure": {"cell": {"a": 3.842, "c": 15.461}, "sites": [["Ni", "2a", 0, 0, 0], ["Rh", "2b", 0, 0, 0.5], ["Rh", "4e", 0, 0, 0.2503], ["Pt", "8g", 0, 0.5, 0.1225]], "relaxed_in": "r²SCAN", "starting_structure": "a calculated one from the Alexandria database"}, "ground_state": {"method": "r²SCAN", "program": "our DFT code", "energy_above_hull_meV_per_atom": 18, "magnetic_order": "ferromagnetic"}, "notes_on_the_results": {"notes": ["In 10²¹ V/m², Vzz comes out as +0.24 (asymmetry 0.00) at Rh1. That isn't given as a value, since it changes much with the k-points.", "By Löwdin's projections in our DFT code, Pt's d orbitals hold 8.90 electrons, and dxy + dx²−y² − (dxz + dyz)/2 − dz² is +0.05, with z along the axis of Vzz. These counts move charge from anions to cations, so they compare only between sites with like neighbours, and to about 0.03 electron. A positive imbalance makes Vzz more positive, but uneven p orbitals, which aren't counted, often outweigh it.", "The gradient at Pt is what is left of large parts that cancel.", "The gradient at Ni is less sure than the known error says. In our repeats of gradients over 0.3 × 10²¹ V/m² that passed our other checks, our DFT code's and VASP's sizes differed by over a quarter at 17 of 48 sites of Ni, against 4% of the sites of most other elements.", "At Ni and Rh2, a coarser mesh of k-points may change the gradient by up to a quarter, or by 0.04 × 10²¹ V/m² where it is small.", "Where the asymmetry is near 1, Vzz's sign and axis say little."]}, "run_times": {"this_property": ["Our DFT code, r²SCAN single point with electric field gradients (8 atoms, 3,456 k-points, spin-polarised): 59 s on 16 vCPUs (Intel Xeon).", "Our DFT code, r²SCAN single point with electric field gradients on a coarser k-mesh as a check (8 atoms, 1,728 k-points, spin-polarised): 3.6 min on 4 vCPUs (Intel Xeon).", "Our DFT code, r²SCAN single point (8 atoms, 784 k-points, spin-polarised): 82 s on 4 vCPUs (AMD EPYC).", "Together these used 36 vCPU-minutes."]}}